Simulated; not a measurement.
{"formula": "Y2O2(CO3)", "space_group": "Ama2", "property": "band gap", "method": {"name": "HSE06, without phonons or spin–orbit coupling, but for the values that name the coupling", "program": "dft"}, "notes": ["HSE06's band edges were sought on its k-mesh, at points where the ground state's bands lie at or near their edges, and where its own levels pointed to a narrower gap. So a place that symmetry doesn't fix is usually taken from those bands, and is only rough.", "Coordinates of k are in the reciprocal axes of the conventional cell."], "caution": "The crystal's structure or ground state is in some doubt; see the notes after the results.", "structure": {"cell": {"a": 15.093, "b": 6.591, "c": 3.899}, "sites": [["Y", "8c", 0.0933, 0.1672, 0], ["C", "4b", 0.25, 0.0359, 0.3851], ["O", "4b", 0.25, 0.1265, 0.0981], ["O", "8c", 0.0575, 0.3315, 0.5021], ["O", "8c", 0.1744, 0.4929, 0.0208]], "relaxed_in": "r²SCAN", "starting_structure": "a calculated one from the Open Quantum Materials Database"}, "values": {"band_gap_eV": 6.17, "gap_type": "direct", "valence_top_at": "near k = (0, 0, 0.67)", "conduction_bottom_at": "near k = (0, 0, 0.67)", "least_direct_gap_eV": 6.17, "band_gap_with_spin_orbit_eV": 6.17}, "ground_state": {"method": "r²SCAN", "program": "dft", "energy_above_hull_meV_per_atom": 34, "band_gap_eV": 4.95, "magnetic_order": "none"}, "notes_on_the_results": {"notes": ["Spin–orbit coupling doesn't change the gap in r²SCAN on this structure, and so is taken not to change HSE06's.", "The remaining notes are on the crystal's structure and ground state.", "The crystal lies 34 meV per atom above another structure of this formula, one built by analogy with a form of La₂CO₅, in space group C2/c."], "on_the_method": {"known_error": "In our tests on 19 crystals other than halides to which it gave over 6 eV, HSE06 missed the measured gap, mostly an edge of absorption, by 0.65 eV on average, and was usually too narrow."}}, "run_times": {"this_property": ["HSE06 single point with band energies (16 atoms, 30 k-points, bands at 7 k-points): 15 s on 16 vCPUs (AMD EPYC).", "r²SCAN+SOC single point with band energies (16 atoms, 48 k-points, with a search for the band edges over many further k-points): 30 s on 16 vCPUs (AMD EPYC).", "Together these used 12 vCPU-minutes.", "Of these, the runs added for a study of the band edges with spin–orbit coupling (methods run: r²SCAN+SOC) used 8.0 vCPU-minutes.", "A calculation may also rest on runs that weren't added for it."]}}